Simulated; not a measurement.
{"formula": "CaMnSi2O6", "space_group": "C2/c", "property": "electronic permittivity and Born charges", "method": {"name": "HSE06 perturbation theory, with the ions held, on the structure from r²SCAN+U (U = 1.7 eV on Mn), in its magnetic order", "program": "dft", "known_error": "In our tests of HSE06 on 15 magnetic insulators, beside four in which it gave no value or didn't finish, the electronic permittivity was typically 6% from the measured one, and no crystal's mean error was much over 10%, except in two compounds of Eu, whose values were 20 and 51% too high."}, "notes": ["The indices and the reflectance, at normal incidence, hold well below the gap and above the vibrations, and the polarisability is by Clausius and Mossotti's relation. A single permittivity is a mean over directions, and the single index and the reflectance follow from the mean electronic permittivity. The principal indices are listed lowest first, and the birefringence is their spread.", "Tensors have x along a and y in the plane of a and b, and a Born tensor is that of the atom at its site's listed position, with a row for each direction of the field. An element's sites are numbered in the structure's order.", "The structure's stability wasn't tested in HSE06.", "The remaining notes are on the crystal's structure and ground state.", "In our tests on oxides of divalent Mn or Ni, the gap in r²SCAN with a U was mostly too narrow, by up to 1.8 eV.", "r²SCAN+U can choose the wrong magnetic order, or give one to a crystal that really has none."], "structure": {"cell": {"a": 9.952, "b": 9.127, "c": 5.287, "beta": 105.08}, "sites": [["Ca", "4e", 0, 0.1987, 0.25], ["Mn", "4e", 0, 0.5951, 0.25], ["Si", "8f", 0.2125, 0.092, 0.7619], ["O", "8f", 0.1206, 0.4067, 0.1548], ["O", "8f", 0.1367, 0.2434, 0.6703], ["O", "8f", 0.1519, 0.0191, 0.0012]], "relaxed_in": "r²SCAN+U (U = 1.7 eV on Mn)", "starting_structure": "a measured one from the Crystallography Open Database"}, "values": {"electronic_permittivity": 2.94, "refractive_index": 1.72, "principal_refractive_indices": [1.698, 1.713, 1.736], "birefringence": 0.038, "reflectance_below_the_gap": 0.069, "electronic_polarisability_Å3_per_formula_unit": 10.9, "electronic_permittivity_tensor": [[2.92, 0, 0.06], [0, 2.94, 0], [0.06, 0, 2.97]], "born_charges_e": [{"site": "Ca", "mean": 2.45, "tensor": [[2.35, 0, 0.15], [0, 2.42, 0], [0.15, 0, 2.58]]}, {"site": "Mn", "mean": 2.39, "tensor": [[2.4, 0, 0.09], [0, 2.48, 0], [0.05, 0, 2.29]]}, {"site": "Si", "mean": 3.25, "tensor": [[3.22, -0.26, 0.04], [0, 3.13, -0.17], [0.09, -0.08, 3.42]]}, {"site": "O1", "mean": -1.89, "tensor": [[-2.27, 0.12, -0.26], [0.03, -1.66, -0.03], [-0.28, -0.02, -1.75]]}, {"site": "O2", "mean": -1.86, "tensor": [[-1.74, 0.55, -0.18], [0.53, -2.11, 0.15], [-0.16, 0.06, -1.73]]}, {"site": "O3", "mean": -1.92, "tensor": [[-1.57, -0.21, 0.27], [-0.16, -1.81, 0.62], [0.24, 0.68, -2.37]]}]}, "measured": ["Measured: refractive index 1.719 (johannsenite, at 589 nm, middle principal value).", "Measured: refractive index 1.71 (johannsenite, at 589 nm, least principal value).", "Measured: refractive index 1.729 (johannsenite, at 589 nm, greatest principal value)."], "ground_state": {"method": "r²SCAN+U", "program": "dft", "energy_above_hull_meV_per_atom": 0, "magnetic_order": "antiferromagnetic"}, "run_times": {"this_property": ["HSE06 single point (20 atoms, 12 k-points, spin-polarised): 50 s on 16 vCPUs (AMD EPYC).", "HSE06 DFPT permittivity and Born charges with their ground state (20 atoms, 12 k-points, spin-polarised): 5.7 min on 16 vCPUs (AMD EPYC).", "Together these used 1.8 vCPU-hours."]}}